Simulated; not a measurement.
{"series": "On the (10-14) face of a dichloride of the CdCl₂ type, H(Me₂amd) hands one Me₂amd to a metal atom, and leaves with one of the surface's halogen atoms", "what_changes": "the compound", "about": "These values are gathered from the members' own records, and the series may have further members that aren't given here. A pair of members is compared in the methods that have both. The methods disagree on it if two put it in opposite orders, each by more than any stated margin, and it's otherwise too close to tell if one is within that margin. Signs are counted likewise. A percentage is null where the mean size is within the margin. Agreement between methods doesn't show that they're right.", "quantities": [{"quantity": "the adsorption energy, in eV", "methods_and_checks": ["A model of a step in thermal atomic layer etching. Materials and reagents are varied systematically, so this pair needn't be a known or workable etch. A star marks what is bound to the surface. Each gas is the one written molecule, though some would condense or form dimers, as those of Al and Ga do strongly. Plane-wave PAW DFT on slabs in the DFT code, with no zero-point terms. A learned potential proposed the structures, r²SCAN+rVV10 converged them, and any other method is a single point on those. This sort missed our check against the temperatures at which chlorosilanes begin to exchange Cl for F on fluoride powders, which tests only an order. Over 14 cases, the path's highest point over the free reagent in r²SCAN+rVV10 put 16 of 22 like pairs (73%) in the measured order, where the mark was 75% and chance gives 50%. No other reagent or sort of surface was tested. Si(CH₃)₄, which doesn't react, lay above SiCl₄ on 5 of the 5 fluorides that have both values, where the mark was 5 of 6. No single step's measured barrier was found. RPBE has no dispersion term, so can put a state that dispersion binds, as it does a large adsorbed molecule, far too high. The methods' agreement is therefore also counted without it. A search with twice the effort and another seed led DFT to a highest saddle or a product over 0.1 eV lower in 8 of 28 repeated cases (by up to 1.19 eV), and to another sort of outcome in 3. On bare oxides alone, it found a lower one in 4 of 7. "], "members": [{"member": "CoCl₂", "note": "Cl* + H(Me₂amd) → Me₂amd* + HCl. Me₂amd is N,N'-dimethylacetamidinate. HSE06-D3(BJ) is less sure here. Its own record lists a doubt.", "r²SCAN+rVV10": -1.5, "HSE06-D3(BJ)": -1.42, "rev-vdW-DF2": -1.44, "RPBE": -0.46}, {"member": "MgCl₂", "note": "Cl* + H(Me₂amd) → Me₂amd* + HCl. Me₂amd is N,N'-dimethylacetamidinate. Its own record lists a doubt.", "r²SCAN+rVV10": -1.46, "HSE06-D3(BJ)": -1.47, "rev-vdW-DF2": -1.35, "RPBE": -0.57, "ωB97M-V": -1.51}, {"member": "NiCl₂", "note": "Cl* + H(Me₂amd) → Me₂amd* + HCl. Me₂amd is N,N'-dimethylacetamidinate. Its own record lists a doubt.", "r²SCAN+rVV10": -1.6, "HSE06-D3(BJ)": -1.52, "rev-vdW-DF2": -1.45, "RPBE": -0.53}], "agreement": {"margin": 0.03, "all methods but RPBE": {"on_each_member's_sign": {"agree": 3, "disagree": 0}, "on_each_pair's_order": {"agree": 1, "disagree": 1, "too_close_to_tell": 1}}, "all methods": {"on_each_member's_sign": {"agree": 3, "disagree": 0}, "on_each_pair's_order": {"agree": 0, "disagree": 2, "too_close_to_tell": 1}}, "HSE06-D3(BJ) against r²SCAN+rVV10": {"on_each_member's_sign": {"agree": 3, "disagree": 0}, "on_each_pair's_order": {"agree": 2, "disagree": 1}, "mean_difference": 0.05, "mean_absolute_difference_as_percent_of_the_mean_size": 3.7, "mean_absolute_difference_in_changes_between_members_as_percent_of_their_mean_size": 64.3}, "rev-vdW-DF2 against r²SCAN+rVV10": {"on_each_member's_sign": {"agree": 3, "disagree": 0}, "on_each_pair's_order": {"agree": 2, "disagree": 0, "too_close_to_tell": 1}, "mean_difference": 0.107, "mean_absolute_difference_as_percent_of_the_mean_size": 7.0, "mean_absolute_difference_in_changes_between_members_as_percent_of_their_mean_size": 64.3}, "RPBE against r²SCAN+rVV10": {"on_each_member's_sign": {"agree": 3, "disagree": 0}, "on_each_pair's_order": {"agree": 1, "disagree": 2}, "mean_difference": 1.0, "mean_absolute_difference_as_percent_of_the_mean_size": 65.8, "mean_absolute_difference_in_changes_between_members_as_percent_of_their_mean_size": 128.6}}}, {"quantity": "the reaction energy, in eV", "methods_and_checks": ["A model of a step in thermal atomic layer etching. Materials and reagents are varied systematically, so this pair needn't be a known or workable etch. A star marks what is bound to the surface. Each gas is the one written molecule, though some would condense or form dimers, as those of Al and Ga do strongly. Plane-wave PAW DFT on slabs in the DFT code, with no zero-point terms. A learned potential proposed the structures, r²SCAN+rVV10 converged them, and any other method is a single point on those. This sort missed our check against the temperatures at which chlorosilanes begin to exchange Cl for F on fluoride powders, which tests only an order. Over 14 cases, the path's highest point over the free reagent in r²SCAN+rVV10 put 16 of 22 like pairs (73%) in the measured order, where the mark was 75% and chance gives 50%. No other reagent or sort of surface was tested. Si(CH₃)₄, which doesn't react, lay above SiCl₄ on 5 of the 5 fluorides that have both values, where the mark was 5 of 6. No single step's measured barrier was found. RPBE has no dispersion term, so can put a state that dispersion binds, as it does a large adsorbed molecule, far too high. The methods' agreement is therefore also counted without it. A search with twice the effort and another seed led DFT to a highest saddle or a product over 0.1 eV lower in 8 of 28 repeated cases (by up to 1.19 eV), and to another sort of outcome in 3. On bare oxides alone, it found a lower one in 4 of 7. "], "members": [{"member": "CoCl₂", "note": "Cl* + H(Me₂amd) → Me₂amd* + HCl. Me₂amd is N,N'-dimethylacetamidinate. The surface after is in the lowest form that was found with the ligand on that atom, and not the path's own. In r²SCAN+rVV10 another spin of the surface lies within 0.3 eV, which the other methods didn't calculate and may prefer. Its own record lists a doubt.", "r²SCAN+rVV10": 0.17, "rev-vdW-DF2": 0.12, "RPBE": 0.75}, {"member": "MgCl₂", "note": "Cl* + H(Me₂amd) → Me₂amd* + HCl. Me₂amd is N,N'-dimethylacetamidinate. The surface after is in the lowest form that was found with the ligand on that atom, and not the path's own. Its own record lists a doubt.", "r²SCAN+rVV10": 0.41, "rev-vdW-DF2": 0.37, "RPBE": 0.89, "HSE06-D3(BJ)": 0.41, "ωB97M-V": 0.33}, {"member": "NiCl₂", "note": "Cl* + H(Me₂amd) → Me₂amd* + HCl. Me₂amd is N,N'-dimethylacetamidinate. Its own record lists a doubt.", "r²SCAN+rVV10": 0.05, "HSE06-D3(BJ)": 0.15, "rev-vdW-DF2": -0.01, "RPBE": 0.65}], "agreement": {"margin": 0.03, "all methods but RPBE": {"on_each_member's_sign": {"agree": 2, "disagree": 0, "too_close_to_tell": 1}, "on_each_pair's_order": {"agree": 3, "disagree": 0}}, "all methods": {"on_each_member's_sign": {"agree": 2, "disagree": 0, "too_close_to_tell": 1}, "on_each_pair's_order": {"agree": 3, "disagree": 0}}, "rev-vdW-DF2 against r²SCAN+rVV10": {"on_each_member's_sign": {"agree": 2, "disagree": 0, "too_close_to_tell": 1}, "on_each_pair's_order": {"agree": 3, "disagree": 0}, "mean_difference": -0.05, "mean_absolute_difference_as_percent_of_the_mean_size": 23.8, "mean_absolute_difference_in_changes_between_members_as_percent_of_their_mean_size": 5.6}, "HSE06-D3(BJ) against r²SCAN+rVV10": {"on_each_member's_sign": {"agree": 2, "disagree": 0}, "on_each_pair's_order": {"agree": 1, "disagree": 0}, "mean_difference": 0.05, "mean_absolute_difference_as_percent_of_the_mean_size": 21.7, "mean_absolute_difference_in_changes_between_members_as_percent_of_their_mean_size": 27.8}, "RPBE against r²SCAN+rVV10": {"on_each_member's_sign": {"agree": 3, "disagree": 0}, "on_each_pair's_order": {"agree": 3, "disagree": 0}, "mean_difference": 0.553, "mean_absolute_difference_as_percent_of_the_mean_size": 263.5, "mean_absolute_difference_in_changes_between_members_as_percent_of_their_mean_size": 33.3}}}]}